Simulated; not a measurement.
{"formula": "BaSrPt", "space_group": "P3m1", "property": "Bader charges", "method": {"name": "r²SCAN+rVV10, with Bader's analysis of the density", "program": "our DFT code", "known_error": "In our tests on over 100 crystals, our DFT code's and VASP's mean charges of an element differed by 0.01 e in the median, and by about 0.3 e at most, in perchlorates, where our DFT code's match a calculation with all the electrons."}, "notes": ["A Bader charge is not an oxidation state: in a salt it's usually smaller, and in an alloy it also counts how the atoms share the space.", "Our own script averages the atoms' charges, and gives any maximum of the density on a bond between two like atoms of a non-metal or metalloid to those atoms.", "Electrons between the atoms, as in an electride, count as an atom's unless the density has a maximum there.", "The values leave out spin–orbit coupling."], "structure": {"cell": {"a": 4.439, "c": 7.279}, "sites": [["Ba", "1a", 0, 0, 0], ["Sr", "1b", "1/3", "2/3", 0.4538], ["Pt", "1c", "2/3", "1/3", 0.2338]], "relaxed_in": "r²SCAN+rVV10", "starting_structure": "a calculated one from the Alexandria database"}, "values": {"mean_charges_e": {"Ba": 0.94, "Sr": 0.91, "Pt": -1.85}, "mean_basin_volumes_Å3": {"Ba": 40.4, "Sr": 38.6, "Pt": 45.2}}, "ground_state": {"method": "r²SCAN+rVV10", "program": "our DFT code", "energy_above_hull_meV_per_atom": 35, "magnetic_order": "none"}, "run_times": {"this_property": ["Our DFT code, r²SCAN+rVV10 single point with Bader charges (3 atoms, 2,025 k-points): 26 s on 4 vCPUs (AMD EPYC)."]}}